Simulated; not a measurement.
{"formula": "SrSbSe3", "space_group": "P2_12_12_1", "property": "band gap", "method": {"name": "HSE06, without phonons or spin–orbit coupling", "program": "dft", "known_error": "In our tests on 27 semiconductors to which it gave under 1 eV, HSE06 missed the measured gap by 0.2 eV on average."}, "notes": ["Spin–orbit coupling, which is left out, may narrow this gap.", "Coordinates of k are in the reciprocal axes of the conventional cell."], "values": {"band_gap_eV": 0.91, "gap_type": "indirect", "valence_top_at": "zone-boundary point k = (0.5, 0, 0)", "conduction_bottom_at": "Γ", "least_direct_gap_eV": 1.02, "least_direct_gap_at": "Γ", "band_gap_with_spin_orbit_eV": null}, "structure": {"cell": {"a": 4.241, "b": 15.52, "c": 33.382}, "sites": [["Sr", "4a", 0.2013, 0.0393, 0.0785], ["Sr", "4a", 0.2349, 0.1128, 0.9537], ["Sr", "4a", 0.2386, 0.9759, 0.2087], ["Sr", "4a", 0.2534, 0.8229, 0.3262], ["Sb", "4a", 0.2328, 0.3095, 0.388], ["Sb", "4a", 0.2308, 0.3725, 0.5115], ["Sb", "4a", 0.2413, 0.218, 0.274], ["Sb", "4a", 0.247, 0.4381, 0.6354], ["Se", "4a", 0.1138, 0.3005, 0.9066], ["Se", "4a", 0.1741, 0.6483, 0.2745], ["Se", "4a", 0.192, 0.7696, 0.1693], ["Se", "4a", 0.1915, 0.8383, 0.0537], ["Se", "4a", 0.2377, 0.7695, 0.5367], ["Se", "4a", 0.2207, 0.4691, 0.9897], ["Se", "4a", 0.213, 0.8982, 0.9341], ["Se", "4a", 0.2205, 0.5332, 0.8619], ["Se", "4a", 0.235, 0.4029, 0.1144], ["Se", "4a", 0.2305, 0.9648, 0.814], ["Se", "4a", 0.2478, 0.8263, 0.6502], ["Se", "4a", 0.2524, 0.3731, 0.2397]], "relaxed_in": "r²SCAN+rVV10", "starting_structure": "a calculated one from the Materials Project"}, "ground_state": {"method": "r²SCAN+rVV10", "program": "dft", "energy_above_hull_meV_per_atom": 0, "band_gap_eV": 0.66, "band_gap_with_spin_orbit_eV": 0.62, "magnetic_order": "none"}, "notes_on_the_results": {"notes": ["HSE06 with spin–orbit coupling gave no result. The run didn't finish."]}, "run_times": {"this_property": ["HSE06 single point with band energies, 2 runs (80 atoms, 4 k-points): 3.1 min (bands at 1 k-point) and 5.8 min (bands at 2 k-points) on 32 vCPUs (Intel Xeon).", "HSE06+SOC single point with band energies, out of memory (80 atoms, 4 k-points, bands at 1 k-point): 50 s on 32 vCPUs (Intel Xeon).", "Together these used 5.2 vCPU-hours."]}}